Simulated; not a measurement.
{"formula": "RbMgP", "space_group": "P4/nmm", "property": "band gap", "method": {"name": "HSE06, without phonons or spin–orbit coupling, but for the values that name the coupling", "program": "dft", "known_error": "In our tests on 150 semiconductors to which it gave 1 to 4 eV, HSE06 missed the measured gap by 0.3 eV on average, and was up to about 1 eV too narrow in ionic ones."}, "structure": {"origin_choice": 2, "cell": {"a": 4.48, "c": 7.855}, "sites": [["Rb", "2c", 0.25, 0.25, 0.3616], ["Mg", "2a", 0.75, 0.25, 0], ["P", "2c", 0.25, 0.25, 0.824]], "relaxed_in": "r²SCAN+rVV10", "starting_structure": "a calculated one, made by putting other elements into a structure from the Materials Project or the Crystallography Open Database and relaxing it with the learned potential PET-OMat"}, "values": {"band_gap_eV": 2.39, "gap_type": "indirect", "valence_top_at": "Z", "conduction_bottom_at": "Γ", "least_direct_gap_eV": 2.47, "least_direct_gap_at": "Γ", "band_gap_with_spin_orbit_eV": 2.37}, "ground_state": {"method": "r²SCAN+rVV10", "program": "dft", "energy_above_hull_meV_per_atom": 0, "band_gap_eV": 2.12, "magnetic_order": "none"}, "notes_on_the_results": {"notes": ["The gap with spin–orbit coupling is HSE06's, less the 0.02 eV that the coupling takes from the gap in r²SCAN on this structure."]}, "run_times": {"this_property": ["HSE06 single point with band energies (6 atoms, 75 k-points, bands at 3 k-points): 10 s on 16 vCPUs (AMD EPYC).", "r²SCAN single point, 2 runs (6 atoms): 5 s (75 k-points) and 7 s (294 k-points) on 4 vCPUs (AMD EPYC).", "r²SCAN single point with band energies, 4 runs (6 atoms, 75 k-points): from 4 s (bands at 5 k-points) to 7 s (bands at 64 k-points) on 4 vCPUs (AMD EPYC), summing to 21 s.", "r²SCAN+SOC single point with band energies (6 atoms, 75 k-points, with a search for the band edges over many further k-points): 6 s on 16 vCPUs (AMD EPYC).", "Together these used 6.5 vCPU-minutes.", "Of these, the runs added for a study of the band edges with spin–orbit coupling (methods run: r²SCAN, r²SCAN+SOC) used 3.8 vCPU-minutes.", "A calculation may also rest on runs that weren't added for it."]}}